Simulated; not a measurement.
{"formula": "CuGaS2", "space_group": "I-42d", "property": "the electronic permittivity and Born charges in a chosen functional, on the same structure", "method": {"name": "the electrons' response, starting from the crystal as relaxed in r²SCAN", "program": "our DFT code", "settings": {"functional": "r2scan"}, "run_in": "r²SCAN", "as_run": ["Our DFT code calculated the response to a field by perturbation theory in r²SCAN, on the structure from r²SCAN."], "by_quantity": ["birefringence: r²SCAN, on the structure from r²SCAN, of the electrons alone, at long wavelengths; in size", "electronic permittivity: r²SCAN, on the structure from r²SCAN", "refractive index: r²SCAN, on the structure from r²SCAN, of the electrons alone, at long wavelengths"], "in_general": "Perturbation theory in the chosen functional, with no U, gives the electrons' response to a uniform field, with local fields and exchange and correlation. The structure and magnetic order stay the ground state's, so a difference between functionals is the electrons' alone. Against about 20 crystals' measurements, the mean permittivity in PBEsol was typically 10% high, in r²SCAN 4% high and in HSE06 2% off, more at narrow gaps. Our DFT code, or in a repeat VASP, gives the permittivity and the Born charges, and our own scripts impose the crystal's symmetry and the charges' sum rule, and take square roots for the indices."}, "notes": ["Our DFT code calculated the response to a field by perturbation theory in r²SCAN, on the structure from r²SCAN."], "values": {"electronic_permittivity_in_r²SCAN": 7.43, "refractive_index_in_r²SCAN": 2.726, "birefringence_in_r²SCAN": 0.007}, "structure": {"cell": {"a": 5.319, "c": 10.513}, "sites": [["Cu", "4a", 0, 0, 0], ["Ga", "4b", 0, 0, 0.5], ["S", "8d", 0.2501, 0.25, 0.125]], "relaxed_in": "r²SCAN", "starting_structure": "a measured one from the Crystallography Open Database"}, "notes_on_the_results": {"notes": ["Electronic permittivity ε∞, with the ions held: 7.45 in the plane of a and b and 7.41 along c, with a mean of 7.43. Well below the gap and above the vibrations, the mean gives a refractive index of 2.726, and the birefringence is 0.007, with the lower index for a field along c.", "Born charges in e, as means over directions: Cu +0.65, Ga +2.75, S −1.70 (principal values −2.60, −1.46 and −1.04)."]}, "run_times": {"this_calculation": ["Our DFT code, r²SCAN single point (8 atoms, 147 k-points): 7 s on 4 vCPUs (AMD EPYC).", "Our DFT code, r²SCAN DFPT permittivity and Born charges with their ground state (8 atoms, 147 k-points, 960-point k-mesh for the field's response in a reduced basis): 4.2 min on 16 vCPUs (Intel Xeon).", "Together these used 68 vCPU-minutes."]}}